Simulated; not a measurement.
{"material": "amorphous Ga₁₉Te₈₁", "family": "infrared chalcogenide glasses", "design": {"base": "Te", "second": "Ga", "second_percent": 19, "third": null, "third_percent": 0, "fourth": null, "fourth_percent": 0}, "nominal_atomic_percent": {"Ga": 19.0, "Te": 81.0}, "method": "One cell of this glass. A learned potential (a NEP) made a melt of about 100 atoms at 1400 K. The DFT code then cooled it on r²SCAN+rVV10's own forces, from 1200 to 300 K at 14 K/ps under 0.3 GPa, at Γ, with large-core PAW datasets, a cutoff of 300 eV, a smearing of 0.15 eV, steps of 12 fs and a loose convergence of the electrons. It then relaxed the atoms and the volume at 0 K, with its usual datasets. One cell's values scatter about the glass's. The load was chosen to bring six trial glasses near their measured densities when a learned potential cooled them. So fast a quench leaves more disorder than a real glass has, and the composition may really crystallise or unmix. The DFT code calculated the cells in r²SCAN+rVV10 at Γ, without spin. A cell counts as relaxed if no force is over 0.15 eV/Å. A learned potential proposes how the ions follow a strain or a field, and directions in which it slides are pinned. That can leave one cell's modulus a fifth too high. The moduli are Voigt's averages, an upper bound. Neighbours are counted within 0.4 Å of the sum of their covalent radii but not across four-membered rings, and their means are over the atoms. The mean bond length averages each kind of bond's median. The formation energy is from the elements' crystals, in the same build and at the same cutoff but on their own k-meshes, with no correction. The electrons' responses are plain r²SCAN's. ε∞ and the Born charges are by perturbation theory, on a shifted 2×2×2 mesh. The spectrum is the DFT code's, of independent electrons on a 2×2×2 mesh, with the empty bands raised by HSE06's shift. Tauc's line is fitted where α is 100,000 to 400,000 per cm. The index is at 1550 nm, from that spectrum alone. The index leaves out the defects' absorption, below the Tauc gap or under 0.25 eV in r²SCAN. From that cut up to the foot of the range of Tauc's fit, or to 0.2 eV above the cut if that is higher, ε₂ is capped by a curve of Tauc's form, (1 − cut/E)², which is scaled to meet the spectrum there, so that ε₂ falls to zero with no step. That shape is a choice. The cut, and the share of ε₂ that the cap keeps, are the whole glass's. A nearly gapless cell's index can be a fifth from the others'. The gap between a cell's HSE06 levels is left out where its gap at Γ in r²SCAN+rVV10 is under 0.25 eV, as such a cell may have a lower state with spin.", "check_against_measurements": "None of these values has been checked against measurements.", "atoms_in_the_cell": {"Ga": 18, "Te": 79}, "density_g_per_cm3": 5.459, "youngs_modulus_gpa": null, "mean_coordination": 2.619, "mean_bond_length_angstrom": 2.713, "formation_energy_ev_per_atom": -0.076, "refractive_index": 3.746, "tauc_gap_ev": 0.916, "bulk_modulus_gpa": null, "shear_modulus_gpa": null, "hse06_gap_between_levels_at_gamma_ev": null, "failures": ["It gave no response to a field. Its gap in r²SCAN is under 0.25 eV, at Γ or on a 2×2×2 mesh, which is too narrow for a response to a field."], "structure_relaxed_by_dft": {"cubic_cell_side_angstrom": 15.108, "positions_angstrom": {"Ga": [[5.09, 13.251, 0.14], [2.76, 7.745, 2.222], [4.188, 4.208, 1.312], [6.949, 12.064, 14.072], [4.085, 9.663, 14.95], [12.053, 3.184, 12.631], [10.126, 9.895, 13.099], [11.151, 9.782, 8.102], [10.049, 7.9, 4.776], [0.124, 3.944, 4.446], [0.506, 0.257, 5.605], [9.694, 1.4, 11.305], [4.451, 9.894, 11.257], [2.362, 1.031, 14.377], [14.927, 3.696, 0.216], [3.886, 11.327, 3.566], [3.701, 2.672, 5.92], [10.171, 13.198, 4.014]], "Te": [[6.0, 4.089, 9.202], [15.096, 12.738, 9.669], [13.086, 3.09, 5.841], [3.638, 7.441, 10.628], [0.922, 14.84, 1.0], [1.875, 1.999, 4.086], [8.273, 0.758, 9.246], [5.737, 11.33, 9.464], [9.135, 4.619, 6.716], [11.21, 13.805, 13.533], [9.901, 4.106, 11.271], [12.7, 1.576, 3.085], [10.93, 7.992, 10.02], [2.284, 11.252, 11.951], [11.019, 12.131, 9.209], [10.328, 0.745, 7.435], [13.772, 14.329, 4.038], [4.234, 13.746, 2.627], [7.667, 13.296, 11.818], [14.014, 7.271, 8.608], [6.56, 14.116, 4.727], [8.867, 9.788, 10.78], [2.682, 14.724, 8.473], [8.038, 2.23, 5.654], [11.28, 5.009, 3.207], [1.578, 10.644, 8.703], [14.312, 4.539, 12.859], [1.285, 11.386, 3.326], [9.717, 7.605, 14.268], [5.113, 13.734, 10.635], [12.612, 10.305, 12.154], [14.989, 8.431, 15.042], [9.071, 9.703, 6.394], [10.222, 0.192, 2.52], [13.481, 7.569, 12.837], [1.018, 5.899, 5.997], [9.05, 13.494, 6.399], [14.425, 5.205, 2.292], [4.946, 0.666, 14.384], [5.838, 3.621, 4.547], [11.74, 8.138, 0.904], [3.675, 8.79, 6.29], [3.299, 5.523, 3.41], [13.18, 13.047, 7.751], [0.525, 8.734, 10.453], [10.987, 3.767, 8.682], [12.417, 6.912, 5.097], [0.568, 8.735, 3.264], [5.527, 2.063, 1.985], [9.527, 11.768, 14.896], [1.4, 0.504, 11.981], [13.449, 12.185, 14.038], [2.777, 4.544, 7.57], [8.639, 5.939, 3.783], [7.401, 8.011, 8.199], [4.972, 2.664, 11.333], [7.237, 4.401, 13.814], [14.653, 1.642, 7.599], [1.98, 13.309, 6.165], [11.299, 3.768, 15.052], [6.126, 9.574, 13.334], [8.709, 2.946, 0.581], [6.301, 6.446, 10.637], [2.747, 11.883, 14.671], [2.258, 2.771, 10.702], [11.957, 11.346, 3.672], [4.941, 9.262, 2.297], [5.055, 11.158, 5.866], [2.37, 3.672, 14.588], [7.941, 12.932, 2.595], [13.848, 1.241, 0.209], [13.459, 9.335, 6.862], [2.521, 7.514, 14.615], [5.828, 6.048, 0.354], [12.259, 0.835, 11.451], [4.909, 0.888, 7.377], [5.784, 6.985, 6.231], [10.067, 9.529, 2.669], [8.397, 0.428, 13.408]]}}, "notes_on_the_results": {"why_null": "Values of hse06_gap_between_levels_at_gamma_ev that aren't known to be sound are left out. Values of youngs_modulus_gpa, bulk_modulus_gpa and shear_modulus_gpa that aren't known to be sound are left out."}, "run_times": ["melt and quench on a learned NEP in LAMMPS, and an anneal on PET-MAD-S 1.6, of which only 4 hot melts are used here, 6 runs (97 to 104 atoms): 1,114 to 1,553 s each on 4 vCPUs (AMD EPYC).", "r²SCAN+rVV10 dynamics in the DFT code, for one of a quench's four stages, 16 runs (97 to 104 atoms): 153 to 231 s each on one H100.", "r²SCAN+rVV10 relaxation, 4 runs (97 to 104 atoms): 105 to 143 s each on 8 vCPUs (AMD EPYC).", "r²SCAN optical spectrum and HSE06 levels in the DFT code, 4 runs (97 to 104 atoms): 135 to 716 s each on 16 vCPUs (AMD EPYC, Intel Xeon).", "r²SCAN+rVV10 elastic constants in the DFT code, with the ions' moves proposed by the learned potential PET-MAD-S 1.6, 4 runs (97 to 104 atoms): 250 to 297 s each on 16 vCPUs (AMD EPYC).", "r²SCAN response to a field in the DFT code, 3 runs (97 to 104 atoms): 26 to 35 s each on one H100.", "r²SCAN+rVV10 force constants in the DFT code, along moves proposed by the learned potential PET-MAD-S 1.6, 3 runs (97 to 104 atoms): 182 to 285 s each on 16 vCPUs (Intel Xeon)."]}